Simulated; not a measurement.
{"formula": "TlNiCl3", "space_group": "P6_3/mmc", "property": "Bader charges", "method": {"name": "r²SCAN+U (U = 2.4 eV on Ni), with Bader's analysis of the density", "program": "our DFT code", "known_error": "In our tests on over 100 crystals, our DFT code's and VASP's mean charges of an element differed by 0.01 e in the median, and by about 0.3 e at most, in perchlorates, where our DFT code's match a calculation with all the electrons."}, "notes": ["A Bader charge is not an oxidation state: in a salt it's usually smaller, and in an alloy it also counts how the atoms share the space.", "Our own script averages the atoms' charges, and gives any maximum of the density on a bond between two like atoms of a non-metal or metalloid to those atoms.", "The values leave out spin–orbit coupling.", "The remaining notes are on the crystal's structure and ground state.", "In our tests on five chlorides and bromides, the gap in r²SCAN with a U was up to 1.5 eV too narrow.", "r²SCAN+U can choose the wrong magnetic order, or give one to a crystal that really has none."], "values": {"mean_charges_e": {"Tl": 0.82, "Ni": 1.16, "Cl": -0.66}, "mean_basin_volumes_Å3": {"Tl": 31.2, "Ni": 9.9, "Cl": 26.6}}, "structure": {"cell": {"a": 6.886, "c": 5.883}, "sites": [["Tl", "2c", "1/3", "2/3", 0.25], ["Ni", "2a", 0, 0, 0], ["Cl", "6h", 0.84, 0.68, 0.25]], "relaxed_in": "r²SCAN+U (U = 2.4 eV on Ni)", "starting_structure": "a calculated one from the Materials Project"}, "ground_state": {"method": "r²SCAN+U", "program": "our DFT code", "energy_above_hull_meV_per_atom": 0, "magnetic_order": "antiferromagnetic"}, "run_times": {"this_property": ["Our DFT code, r²SCAN+U single point with Bader charges (20 atoms, 126 k-points, spin-polarised): 16 s on 16 vCPUs (AMD EPYC)."]}}